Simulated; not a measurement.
{"series": "recombinative desorption, as the reaction changes (crystal: Ge; face: (110); cover of the other sites: H; site: two top atoms that face each other across a trough)", "what_changes": "the reaction", "about": "These values are gathered from the members' own records, and the series may have further members that aren't given here. A pair of members is compared in the methods that have both. The methods disagree on it if two put it in opposite orders, each by more than any stated margin, and it's otherwise too close to tell if one is within that margin. Signs are counted likewise. A percentage is null where the mean size is within the margin. Agreement between methods doesn't show that they're right.", "quantities": [{"quantity": "the barrier from the lowest earlier minimum on the surface to the saddle, in eV", "methods_and_checks": [{"for": ["Br* + H* → HBr(g), at two top atoms that face each other across a trough (Ge–Br and Ge–H)", "Cl* + H* → HCl(g), at two top atoms that face each other across a trough (Ge–Cl and Ge–H)", "F* + H* → HF(g), at two top atoms that face each other across a trough (Ge–F and Ge–H)", "H* + H* → H₂(g), at two top atoms that face each other across a trough (Ge–H and Ge–H)", "I* + H* → HI(g), at two top atoms that face each other across a trough (Ge–I and Ge–H)"], "about": "Plane-wave PAW DFT on slabs in the DFT code, with no zero-point terms. A learned potential proposed the structures, r²SCAN+rVV10 converged them, and any other method is a single point on those. This sort of step missed our check against measurements. Against 6 measured barriers to the desorption of H₂ from Si, Ge and diamond, and of HCl and HBr from Ge, with zero-point terms added and the lowest of our mechanisms for each, r²SCAN+rVV10 was off by 0.33 eV on average (15% of their mean size), and too high in 4. On the same structures the error was 0.34 eV (15%) in HSE06-D3(BJ), 0.43 eV (19%) in rev-vdW-DF2, 0.49 eV (21%) in RPBE. Of 8 differences over 0.3 eV between those cases, r²SCAN+rVV10 had the right sign in 8, and was off by 0.63 eV (39%) on average. Most of the references rest on desorption peaks with an assumed prefactor, and are uncertain by about 15%. The largest misses, on diamond, are each for one mechanism. RPBE has no dispersion term, so can put a state that dispersion binds, as it does a large adsorbed molecule, far too high. The methods' agreement is therefore also counted without it."}, {"for": ["CH₃* + H* → CH₄(g), at two top atoms that face each other across a trough (Ge–CH₃ and Ge–H)"], "about": "Plane-wave PAW DFT on slabs in the DFT code, with no zero-point terms. A learned potential proposed the structures, r²SCAN+rVV10 converged them, and any other method is a single point on those. This sort of step missed our check against measurements. Against 6 measured barriers to the desorption of H₂ from Si, Ge and diamond, and of HCl and HBr from Ge, with zero-point terms added and the lowest of our mechanisms for each, r²SCAN+rVV10 was off by 0.33 eV on average (15% of their mean size), and too high in 4. On the same structures the error was 0.34 eV (15%) in HSE06-D3(BJ), 0.43 eV (19%) in rev-vdW-DF2, 0.49 eV (21%) in RPBE. Of 8 differences over 0.3 eV between those cases, r²SCAN+rVV10 had the right sign in 8, and was off by 0.63 eV (39%) on average. Most of the references rest on desorption peaks with an assumed prefactor, and are uncertain by about 15%. The largest misses, on diamond, are each for one mechanism. RPBE has no dispersion term, so can put a state that dispersion binds, as it does a large adsorbed molecule, far too high. The methods' agreement is therefore also counted without it. A value “on a cluster” is a hybrid's on the slab, corrected to the named method on a cluster that is cut from it, and so isn't independent of that hybrid's."}], "members": [{"member": "Br* + H* → HBr(g), at two top atoms that face each other across a trough (Ge–Br and Ge–H)", "note": "The path rises with no saddle."}, {"member": "CH₃* + H* → CH₄(g), at two top atoms that face each other across a trough (Ge–CH₃ and Ge–H)", "note": "Its own record lists a doubt.", "r²SCAN+rVV10": 2.13, "HSE06-D3(BJ)": 2.29, "rev-vdW-DF2": 1.88, "RPBE": 2.04, "ωB97M-V on a cluster": 2.81}, {"member": "Cl* + H* → HCl(g), at two top atoms that face each other across a trough (Ge–Cl and Ge–H)", "note": "No path was found."}, {"member": "F* + H* → HF(g), at two top atoms that face each other across a trough (Ge–F and Ge–H)", "note": "The path rises with no saddle."}, {"member": "H* + H* → H₂(g), at two top atoms that face each other across a trough (Ge–H and Ge–H)", "r²SCAN+rVV10": 1.73, "HSE06-D3(BJ)": 1.77, "rev-vdW-DF2": 1.47, "RPBE": 1.5}, {"member": "I* + H* → HI(g), at two top atoms that face each other across a trough (Ge–I and Ge–H)", "note": "The path rises with no saddle."}], "agreement": {"margin": 0.03, "all methods but RPBE and ωB97M-V on a cluster": {"on_each_member's_sign": {"agree": 2, "disagree": 0}, "on_each_pair's_order": {"agree": 1, "disagree": 0}}, "all methods": {"on_each_member's_sign": {"agree": 2, "disagree": 0}, "on_each_pair's_order": {"agree": 1, "disagree": 0}}, "HSE06-D3(BJ) against r²SCAN+rVV10": {"on_each_member's_sign": {"agree": 2, "disagree": 0}, "on_each_pair's_order": {"agree": 1, "disagree": 0}, "mean_difference": 0.1, "mean_absolute_difference_as_percent_of_the_mean_size": 5.2, "mean_absolute_difference_in_changes_between_members_as_percent_of_their_mean_size": 30.0}, "rev-vdW-DF2 against r²SCAN+rVV10": {"on_each_member's_sign": {"agree": 2, "disagree": 0}, "on_each_pair's_order": {"agree": 1, "disagree": 0}, "mean_difference": -0.255, "mean_absolute_difference_as_percent_of_the_mean_size": 13.2, "mean_absolute_difference_in_changes_between_members_as_percent_of_their_mean_size": 2.5}, "RPBE against r²SCAN+rVV10": {"on_each_member's_sign": {"agree": 2, "disagree": 0}, "on_each_pair's_order": {"agree": 1, "disagree": 0}, "mean_difference": -0.16, "mean_absolute_difference_as_percent_of_the_mean_size": 8.3, "mean_absolute_difference_in_changes_between_members_as_percent_of_their_mean_size": 35.0}}}, {"quantity": "the largest rise on the whole way from the reactants to the products, any desorption included, in eV", "methods_and_checks": [{"for": ["Br* + H* → HBr(g), at two top atoms that face each other across a trough (Ge–Br and Ge–H)", "Cl* + H* → HCl(g), at two top atoms that face each other across a trough (Ge–Cl and Ge–H)", "F* + H* → HF(g), at two top atoms that face each other across a trough (Ge–F and Ge–H)", "H* + H* → H₂(g), at two top atoms that face each other across a trough (Ge–H and Ge–H)", "I* + H* → HI(g), at two top atoms that face each other across a trough (Ge–I and Ge–H)"], "about": "Plane-wave PAW DFT on slabs in the DFT code, with no zero-point terms. A learned potential proposed the structures, r²SCAN+rVV10 converged them, and any other method is a single point on those. This sort of step missed our check against measurements. Against 6 measured barriers to the desorption of H₂ from Si, Ge and diamond, and of HCl and HBr from Ge, with zero-point terms added and the lowest of our mechanisms for each, r²SCAN+rVV10 was off by 0.33 eV on average (15% of their mean size), and too high in 4. On the same structures the error was 0.34 eV (15%) in HSE06-D3(BJ), 0.43 eV (19%) in rev-vdW-DF2, 0.49 eV (21%) in RPBE. Of 8 differences over 0.3 eV between those cases, r²SCAN+rVV10 had the right sign in 8, and was off by 0.63 eV (39%) on average. Most of the references rest on desorption peaks with an assumed prefactor, and are uncertain by about 15%. The largest misses, on diamond, are each for one mechanism. RPBE has no dispersion term, so can put a state that dispersion binds, as it does a large adsorbed molecule, far too high. The methods' agreement is therefore also counted without it."}, {"for": ["CH₃* + H* → CH₄(g), at two top atoms that face each other across a trough (Ge–CH₃ and Ge–H)"], "about": "Plane-wave PAW DFT on slabs in the DFT code, with no zero-point terms. A learned potential proposed the structures, r²SCAN+rVV10 converged them, and any other method is a single point on those. This sort of step missed our check against measurements. Against 6 measured barriers to the desorption of H₂ from Si, Ge and diamond, and of HCl and HBr from Ge, with zero-point terms added and the lowest of our mechanisms for each, r²SCAN+rVV10 was off by 0.33 eV on average (15% of their mean size), and too high in 4. On the same structures the error was 0.34 eV (15%) in HSE06-D3(BJ), 0.43 eV (19%) in rev-vdW-DF2, 0.49 eV (21%) in RPBE. Of 8 differences over 0.3 eV between those cases, r²SCAN+rVV10 had the right sign in 8, and was off by 0.63 eV (39%) on average. Most of the references rest on desorption peaks with an assumed prefactor, and are uncertain by about 15%. The largest misses, on diamond, are each for one mechanism. RPBE has no dispersion term, so can put a state that dispersion binds, as it does a large adsorbed molecule, far too high. The methods' agreement is therefore also counted without it. A value “on a cluster” is a hybrid's on the slab, corrected to the named method on a cluster that is cut from it, and so isn't independent of that hybrid's."}], "members": [{"member": "Br* + H* → HBr(g), at two top atoms that face each other across a trough (Ge–Br and Ge–H)", "note": "No saddle was found.", "r²SCAN+rVV10": 2.56, "HSE06-D3(BJ)": 2.68, "rev-vdW-DF2": 2.33, "RPBE": 1.93}, {"member": "CH₃* + H* → CH₄(g), at two top atoms that face each other across a trough (Ge–CH₃ and Ge–H)", "note": "Its own record lists a doubt.", "r²SCAN+rVV10": 2.13, "HSE06-D3(BJ)": 2.29, "rev-vdW-DF2": 1.88, "RPBE": 2.04, "ωB97M-V on a cluster": 2.81}, {"member": "Cl* + H* → HCl(g), at two top atoms that face each other across a trough (Ge–Cl and Ge–H)", "note": "No path was found."}, {"member": "F* + H* → HF(g), at two top atoms that face each other across a trough (Ge–F and Ge–H)", "note": "No saddle was found.", "r²SCAN+rVV10": 2.09, "HSE06-D3(BJ)": 1.99, "rev-vdW-DF2": 1.85, "RPBE": 1.61}, {"member": "H* + H* → H₂(g), at two top atoms that face each other across a trough (Ge–H and Ge–H)", "r²SCAN+rVV10": 1.73, "HSE06-D3(BJ)": 1.77, "rev-vdW-DF2": 1.47, "RPBE": 1.5}, {"member": "I* + H* → HI(g), at two top atoms that face each other across a trough (Ge–I and Ge–H)", "note": "No saddle was found.", "r²SCAN+rVV10": 2.66, "HSE06-D3(BJ)": 2.85, "rev-vdW-DF2": 2.41, "RPBE": 1.92}], "agreement": {"margin": 0.03, "all methods but RPBE and ωB97M-V on a cluster": {"on_each_member's_sign": {"agree": 5, "disagree": 0}, "on_each_pair's_order": {"agree": 9, "disagree": 0, "too_close_to_tell": 1}}, "all methods": {"on_each_member's_sign": {"agree": 5, "disagree": 0}, "on_each_pair's_order": {"agree": 6, "disagree": 2, "too_close_to_tell": 2}}, "HSE06-D3(BJ) against r²SCAN+rVV10": {"on_each_member's_sign": {"agree": 5, "disagree": 0}, "on_each_pair's_order": {"agree": 10, "disagree": 0}, "mean_difference": 0.082, "mean_absolute_difference_as_percent_of_the_mean_size": 5.5, "mean_absolute_difference_in_changes_between_members_as_percent_of_their_mean_size": 30.0}, "rev-vdW-DF2 against r²SCAN+rVV10": {"on_each_member's_sign": {"agree": 5, "disagree": 0}, "on_each_pair's_order": {"agree": 9, "disagree": 0, "too_close_to_tell": 1}, "mean_difference": -0.246, "mean_absolute_difference_as_percent_of_the_mean_size": 11.0, "mean_absolute_difference_in_changes_between_members_as_percent_of_their_mean_size": 3.0}, "RPBE against r²SCAN+rVV10": {"on_each_member's_sign": {"agree": 5, "disagree": 0}, "on_each_pair's_order": {"agree": 7, "disagree": 2, "too_close_to_tell": 1}, "mean_difference": -0.434, "mean_absolute_difference_as_percent_of_the_mean_size": 19.4, "mean_absolute_difference_in_changes_between_members_as_percent_of_their_mean_size": 73.0}}}, {"quantity": "the reaction energy, in eV", "methods_and_checks": [{"for": ["Br* + H* → HBr(g), at two top atoms that face each other across a trough (Ge–Br and Ge–H)", "Cl* + H* → HCl(g), at two top atoms that face each other across a trough (Ge–Cl and Ge–H)", "F* + H* → HF(g), at two top atoms that face each other across a trough (Ge–F and Ge–H)", "H* + H* → H₂(g), at two top atoms that face each other across a trough (Ge–H and Ge–H)", "I* + H* → HI(g), at two top atoms that face each other across a trough (Ge–I and Ge–H)"], "about": "Plane-wave PAW DFT on slabs in the DFT code, with no zero-point terms. A learned potential proposed the structures, r²SCAN+rVV10 converged them, and any other method is a single point on those. This sort of step missed our check against measurements. Against 6 measured barriers to the desorption of H₂ from Si, Ge and diamond, and of HCl and HBr from Ge, with zero-point terms added and the lowest of our mechanisms for each, r²SCAN+rVV10 was off by 0.33 eV on average (15% of their mean size), and too high in 4. On the same structures the error was 0.34 eV (15%) in HSE06-D3(BJ), 0.43 eV (19%) in rev-vdW-DF2, 0.49 eV (21%) in RPBE. Of 8 differences over 0.3 eV between those cases, r²SCAN+rVV10 had the right sign in 8, and was off by 0.63 eV (39%) on average. Most of the references rest on desorption peaks with an assumed prefactor, and are uncertain by about 15%. The largest misses, on diamond, are each for one mechanism. RPBE has no dispersion term, so can put a state that dispersion binds, as it does a large adsorbed molecule, far too high. The methods' agreement is therefore also counted without it."}, {"for": ["CH₃* + H* → CH₄(g), at two top atoms that face each other across a trough (Ge–CH₃ and Ge–H)"], "about": "Plane-wave PAW DFT on slabs in the DFT code, with no zero-point terms. A learned potential proposed the structures, r²SCAN+rVV10 converged them, and any other method is a single point on those. This sort of step missed our check against measurements. Against 6 measured barriers to the desorption of H₂ from Si, Ge and diamond, and of HCl and HBr from Ge, with zero-point terms added and the lowest of our mechanisms for each, r²SCAN+rVV10 was off by 0.33 eV on average (15% of their mean size), and too high in 4. On the same structures the error was 0.34 eV (15%) in HSE06-D3(BJ), 0.43 eV (19%) in rev-vdW-DF2, 0.49 eV (21%) in RPBE. Of 8 differences over 0.3 eV between those cases, r²SCAN+rVV10 had the right sign in 8, and was off by 0.63 eV (39%) on average. Most of the references rest on desorption peaks with an assumed prefactor, and are uncertain by about 15%. The largest misses, on diamond, are each for one mechanism. RPBE has no dispersion term, so can put a state that dispersion binds, as it does a large adsorbed molecule, far too high. The methods' agreement is therefore also counted without it. A value “on a cluster” is a hybrid's on the slab, corrected to the named method on a cluster that is cut from it, and so isn't independent of that hybrid's."}], "members": [{"member": "Br* + H* → HBr(g), at two top atoms that face each other across a trough (Ge–Br and Ge–H)", "r²SCAN+rVV10": 2.56, "HSE06-D3(BJ)": 2.68, "rev-vdW-DF2": 2.33, "RPBE": 1.89}, {"member": "CH₃* + H* → CH₄(g), at two top atoms that face each other across a trough (Ge–CH₃ and Ge–H)", "note": "Its own record lists a doubt.", "r²SCAN+rVV10": 1.25, "HSE06-D3(BJ)": 1.34, "rev-vdW-DF2": 1.04, "RPBE": 0.64}, {"member": "Cl* + H* → HCl(g), at two top atoms that face each other across a trough (Ge–Cl and Ge–H)", "r²SCAN+rVV10": 2.39, "HSE06-D3(BJ)": 2.46, "rev-vdW-DF2": 2.17, "RPBE": 1.77}, {"member": "F* + H* → HF(g), at two top atoms that face each other across a trough (Ge–F and Ge–H)", "r²SCAN+rVV10": 2.09, "HSE06-D3(BJ)": 1.99, "rev-vdW-DF2": 1.85, "RPBE": 1.61}, {"member": "H* + H* → H₂(g), at two top atoms that face each other across a trough (Ge–H and Ge–H)", "r²SCAN+rVV10": 1.65, "HSE06-D3(BJ)": 1.74, "rev-vdW-DF2": 1.4, "RPBE": 1.26}, {"member": "I* + H* → HI(g), at two top atoms that face each other across a trough (Ge–I and Ge–H)", "r²SCAN+rVV10": 2.66, "HSE06-D3(BJ)": 2.85, "rev-vdW-DF2": 2.41, "RPBE": 1.92}], "agreement": {"margin": 0.03, "all methods but RPBE": {"on_each_member's_sign": {"agree": 6, "disagree": 0}, "on_each_pair's_order": {"agree": 15, "disagree": 0}}, "all methods": {"on_each_member's_sign": {"agree": 6, "disagree": 0}, "on_each_pair's_order": {"agree": 14, "disagree": 0, "too_close_to_tell": 1}}, "HSE06-D3(BJ) against r²SCAN+rVV10": {"on_each_member's_sign": {"agree": 6, "disagree": 0}, "on_each_pair's_order": {"agree": 15, "disagree": 0}, "mean_difference": 0.0767, "mean_absolute_difference_as_percent_of_the_mean_size": 5.2, "mean_absolute_difference_in_changes_between_members_as_percent_of_their_mean_size": 15.9}, "rev-vdW-DF2 against r²SCAN+rVV10": {"on_each_member's_sign": {"agree": 6, "disagree": 0}, "on_each_pair's_order": {"agree": 15, "disagree": 0}, "mean_difference": -0.233, "mean_absolute_difference_as_percent_of_the_mean_size": 11.1, "mean_absolute_difference_in_changes_between_members_as_percent_of_their_mean_size": 3.0}, "RPBE against r²SCAN+rVV10": {"on_each_member's_sign": {"agree": 6, "disagree": 0}, "on_each_pair's_order": {"agree": 14, "disagree": 0, "too_close_to_tell": 1}, "mean_difference": -0.585, "mean_absolute_difference_as_percent_of_the_mean_size": 27.9, "mean_absolute_difference_in_changes_between_members_as_percent_of_their_mean_size": 23.1}}}]}